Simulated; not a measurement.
{"formula": "Bi3O3S", "space_group": "R-3", "property": "plasma frequency and Fermi velocity", "method": {"name": "r²SCAN", "program": "The DFT code and BoltzTraP2 26.3.1", "known_error": "In our tests on 28 metals, its plasma frequencies missed the measured ones by 13% in the median and were mostly too high, most of all in the magnets Fe and FeSn, at 1.7 and 2.6 times the measured."}, "notes": ["BoltzTraP2 interpolated the bands from 2940 irreducible k-points. The sums over the Fermi surface are at 300 K, without spin–orbit coupling. The plasma frequency is Drude's, unscreened. All electrons are taken to have one mean free path λ, which isn't calculated. Correlations that make electrons heavier are left out."], "values": {"plasma_frequency_eV": 1.75, "rms_fermi_velocity_1e5_m_per_s": 3.03, "resistivity_times_mean_free_path_1e-16_ohm_m2": 51.5, "lowest_plasma_frequency_eV": 1.56, "highest_plasma_frequency_eV": 1.84, "resistivity_times_mean_free_path_along_best_axis_1e-16_ohm_m2": 45.6, "resistivity_times_mean_free_path_along_worst_axis_1e-16_ohm_m2": 69.5}, "structure": {"cell": {"a": 6.926, "c": 20.397}, "sites": [["Bi", "18f", -0.0012, 0.3596, 0.0745], ["O", "18f", 0.0236, 0.7447, 0.7014], ["S", "6c", 0, 0, 0.1683]], "relaxed_in": "r²SCAN", "starting_structure": "a calculated one from the Alexandria database"}, "ground_state": {"method": "r²SCAN", "program": "dft", "energy_above_hull_meV_per_atom": 124, "magnetic_order": "none"}, "notes_on_the_results": {"notes": ["The plasma frequency is 1.84 eV in the ab plane and 1.56 along c, with a root mean square of 1.75.", "The resistivity times λ is 45.6 × 10⁻¹⁶ Ω m² in the ab plane and 69.5 along c, with a harmonic mean of 51.5."]}, "run_times": {"this_property": ["r²SCAN single point with band energies, 10 runs (14 atoms, 196 k-points): from 10 s (bands at 56 k-points) to 53 s (bands at 1,470 k-points) on 16 vCPUs (AMD EPYC), summing to 4.4 min.", "BoltzTraP2, band interpolation and Boltzmann transport, 5 runs (14 atoms, 2 bands): from 2 s (56 irreducible k-points) to 52 s (2,940 irreducible k-points) on 4 vCPUs (AMD EPYC), summing to 64 s.", "Together these used 75 vCPU-minutes."]}}